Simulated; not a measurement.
{"formula": "K3Na3Nb8O15(PO4)5", "space_group": "R32", "property": "electric field gradients and quadrupole couplings", "method": {"name": "r²SCAN", "program": "dft", "known_error": "In our tests on 74 crystals, none a known magnet or with a U, 83 quadrupole couplings lay typically 10% from the measured ones, but small ones can be far off, and in four salts with nearly degenerate d orbitals Fe's Mössbauer splittings were mostly 1.6 to 3 times too large."}, "notes": ["The gradients are for atoms at rest. Vzz is the tensor's principal value of largest size. A coupling is the size of eQVzz/h, for the isotope's tabulated quadrupole moment Q (Stone, IAEA, INDC(NDS)-0833, 2021). A site's number counts its element's sites in the structure's order.", "The gradients are those of the magnetic state, whose order, uneven filling of the orbitals or slight distortion can give a site a gradient or an asymmetry that the structure's symmetry forbids. Where it makes a site's atoms differ, the largest is given. An NQR line leaves out the hyperfine field of that order, which would split it.", "The remaining notes are on the crystal's structure and ground state.", "r²SCAN can choose the wrong magnetic order, or give one to a crystal that really has none."], "caution": "Some of these results are doubtful; see the notes after them.", "values": {"sites": {"K": {"Vzz_1e21_V_per_m2": -1.32, "asymmetry": 0.45, "isotope": "39K", "quadrupole_coupling_size_MHz": 1.93, "highest_NQR_line_MHz": 0.995}, "Na": {"Vzz_1e21_V_per_m2": -1.24, "asymmetry": 0.57, "Vzz_axis": "at right angles to c", "isotope": "23Na", "quadrupole_coupling_size_MHz": 3.12, "highest_NQR_line_MHz": 1.64}, "Nb1": {"Vzz_1e21_V_per_m2": -1.09, "asymmetry": 0.0, "isotope": "93Nb", "quadrupole_coupling_size_MHz": 8.45, "highest_NQR_line_MHz": 1.41}, "Nb2": {"Vzz_1e21_V_per_m2": 1.4, "asymmetry": 0.48, "isotope": "93Nb", "quadrupole_coupling_size_MHz": 10.8, "highest_NQR_line_MHz": 1.77}, "P1": {"Vzz_1e21_V_per_m2": -3.15, "asymmetry": 0.0}, "P2": {"Vzz_1e21_V_per_m2": -1.06, "asymmetry": 0.22}, "O1": {"Vzz_1e21_V_per_m2": 7.12, "asymmetry": 0.0, "isotope": "17O", "quadrupole_coupling_size_MHz": 4.41, "highest_NQR_line_MHz": 1.32}, "O2": {"Vzz_1e21_V_per_m2": 1.25, "asymmetry": 0.54, "isotope": "17O", "quadrupole_coupling_size_MHz": 0.771, "highest_NQR_line_MHz": 0.22}, "O3": {"Vzz_1e21_V_per_m2": 1.33, "asymmetry": 0.88, "isotope": "17O", "quadrupole_coupling_size_MHz": 0.822, "highest_NQR_line_MHz": 0.222}, "O4": {"Vzz_1e21_V_per_m2": -0.77, "asymmetry": 0.9, "isotope": "17O", "quadrupole_coupling_size_MHz": 0.474, "highest_NQR_line_MHz": 0.127}, "O5": {"Vzz_1e21_V_per_m2": 8.95, "asymmetry": 0.22, "isotope": "17O", "quadrupole_coupling_size_MHz": 5.54, "highest_NQR_line_MHz": 1.65}, "O6": {"Vzz_1e21_V_per_m2": 9.13, "asymmetry": 0.49, "isotope": "17O", "quadrupole_coupling_size_MHz": 5.65, "highest_NQR_line_MHz": 1.63}, "O7": {"Vzz_1e21_V_per_m2": 9.02, "asymmetry": 0.03, "isotope": "17O", "quadrupole_coupling_size_MHz": 5.58, "highest_NQR_line_MHz": 1.67}}}, "structure": {"cell": {"a": 9.008, "c": 30.384}, "sites": [["K", "9d", 0.5894, 0, 0], ["Na", "9e", 0.7851, 0, 0.5], ["Nb", "6c", 0, 0, 0.2345], ["Nb", "18f", 0.0058, 0.24, 0.0633], ["P", "6c", 0, 0, 0.4073], ["P", "9e", 0.4435, 0, 0.5], ["O", "6c", 0, 0, 0.4566], ["O", "9d", 0.2357, 0, 0], ["O", "18f", 0.0035, 0.1815, 0.2663], ["O", "18f", 0.0104, 0.8287, 0.9316], ["O", "18f", 0.0313, 0.2852, 0.1313], ["O", "18f", 0.0546, 0.856, 0.8117], ["O", "18f", 0.0495, 0.1773, 0.6122]], "relaxed_in": "r²SCAN", "starting_structure": "a measured one from the Crystallography Open Database"}, "ground_state": {"method": "r²SCAN", "program": "dft", "energy_above_hull_meV_per_atom": 0, "magnetic_order": "ferromagnetic", "kind_of_order_is_decided_in_this_method": false}, "notes_on_the_results": {"notes": ["Where the asymmetry is near 1, Vzz's sign and axis say little.", "The remaining notes are on the crystal's structure and ground state.", "The magnetic order is undecided, since no order with opposed spins was tried.", "In r²SCAN, a gap as narrow as this crystal's is often half the real one, or less."]}, "run_times": {"this_property": ["r²SCAN single point with electric field gradients (54 atoms, 4×4×4 k-mesh, spin-polarised): 90 s on 16 vCPUs (AMD EPYC)."]}}